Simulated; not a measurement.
{"formula": "BaRh2Cu", "space_group": "R3m", "property": "electric field gradients and quadrupole couplings", "method": {"name": "r²SCAN", "program": "dft", "known_error": "In our tests on 74 crystals, none a known magnet or with a U, 83 quadrupole couplings lay typically 10% from the measured ones, but small ones can be far off, and in four salts with nearly degenerate d orbitals Fe's Mössbauer splittings were mostly 1.6 to 3 times too large."}, "notes": ["The gradients are for atoms at rest. Vzz is the tensor's principal value of largest size. A coupling is the size of eQVzz/h, for the isotope's tabulated quadrupole moment Q (Stone, IAEA, INDC(NDS)-0833, 2021). A site's number counts its element's sites in the structure's order.", "The gradients are those of the magnetic state, whose order, uneven filling of the orbitals or slight distortion can give a site a gradient or an asymmetry that the structure's symmetry forbids. Where it makes a site's atoms differ, the largest is given. An NQR line leaves out the hyperfine field of that order, which would split it.", "The remaining notes are on the crystal's structure and ground state.", "r²SCAN can give a metal moments that are too large, or that the real one lacks, and can choose the wrong order."], "caution": "Some of these results are doubtful; see the notes after them.", "structure": {"cell": {"a": 4.359, "c": 16.445}, "sites": [["Ba", "3a", 0, 0, 0], ["Rh", "3a", 0, 0, 0.1839], ["Rh", "3a", 0, 0, 0.5084], ["Cu", "3a", 0, 0, 0.815]], "relaxed_in": "r²SCAN", "starting_structure": "a calculated one from the Alexandria database"}, "values": {"sites": {"Ba": {"Vzz_1e21_V_per_m2": -15.9, "asymmetry": 0.0, "isotope": "137Ba", "quadrupole_coupling_size_MHz": 90.5, "highest_NQR_line_MHz": 45.2}, "Rh1": {"Vzz_1e21_V_per_m2": 3.16, "asymmetry": 0.0}, "Rh2": {"Vzz_1e21_V_per_m2": 1.39, "asymmetry": 0.0}, "Cu": {"Vzz_1e21_V_per_m2": 5.07, "asymmetry": 0.0, "Vzz_axis": "along c", "isotope": "63Cu", "quadrupole_coupling_size_MHz": 27.0, "highest_NQR_line_MHz": 13.5}}}, "ground_state": {"method": "r²SCAN", "program": "dft", "energy_above_hull_meV_per_atom": 0, "magnetic_order": "antiferromagnetic", "kind_of_order_is_decided_in_this_method": false}, "notes_on_the_results": {"notes": ["By Löwdin's projections, Cu's d orbitals hold 9.71 electrons, and dxy + dx²−y² − (dxz + dyz)/2 − dz² is −0.08, with z along the axis of Vzz. These counts move charge from anions to cations, so they compare only between sites with like neighbours, and to about 0.03 electron. A positive imbalance makes Vzz more positive, but uneven p orbitals, which aren't counted, often outweigh it.", "At Ba, Rh1 and Rh2, a coarser mesh of k-points may change the gradient by up to a quarter, or by 0.04 × 10²¹ V/m² where it is small.", "The remaining notes are on the crystal's structure and ground state.", "The magnetic order is undecided, since the lowest states are too close to rank with confidence.", "The ground state leaves out spin–orbit coupling, which is strong on Rh, and can change or remove the moments, and with them the order and any gap."]}, "run_times": {"this_property": ["r²SCAN single point with electric field gradients, 2 runs (8 atoms, spin-polarised): 62 s (1,323 k-points) and 80 s (2,700 k-points) on 16 vCPUs (AMD EPYC).", "r²SCAN single point (8 atoms, 1,352 k-points, spin-polarised): 65 s on 16 vCPUs (AMD EPYC).", "Together these used 55 vCPU-minutes."]}}